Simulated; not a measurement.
{"formula": "SrCF", "space_group": "C2/m", "property": "point defect", "of": {"defect": "Cl on F's site"}, "method": {"name": "DD-RSH-CAM supercell at one k-point, with the atoms held where r²SCAN left them after a search in PBEsol, and corrected for its size", "program": "VASP 6.6.1, with our DFT code for the band gap and the permittivities, and pydefect 0.10.1 for the correction"}, "notes": ["Charges from +2 to −2 were calculated, in a supercell of 48 atoms whose images lie 9.7 Å apart. There, at one mean-value k-point, away from Γ, VASP relaxed 15 defect structures with PBEsol, and then, with r²SCAN, the best at each charge that the defect held. A relaxation stops, often at its first step in the second functional, once it is predicted to gain under 4 meV more in the first or 8 meV in the second, and that gain is counted. One that runs out of steps may have up to 50 meV left. The size correction (after Kumagai and Oba) uses a static permittivity of 7.3 to 7.4 by axis.", "An electron that might trap itself beside it wasn't sought.", "The remaining notes are on the crystal's structure and ground state.", "The gap in r²SCAN is typically 20 to 30% too narrow, by our tests."], "caution": "Some of these results are doubtful; see the notes after them.", "structure": {"cell": {"a": 7.198, "b": 4.097, "c": 7.235, "beta": 95.52}, "sites": [["Sr", "4i", 0.1469, 0, 0.2676], ["C", "4i", 0.453, 0, 0.0682], ["F", "4i", 0.1775, 0, 0.613]], "relaxed_in": "r²SCAN", "starting_structure": "a calculated one from the Alexandria database"}, "values": {"stable_charges": null, "transition_levels": null}, "ground_state": {"method": "r²SCAN", "program": "our DFT code", "energy_above_hull_meV_per_atom": 16, "magnetic_order": "none"}, "notes_on_the_results": {"notes": ["VASP then ran DD-RSH-CAM on five of the defect's structures and on the perfect cell, with the atoms held. Those are the states that were stable in r²SCAN or might become so, and the hybrid hasn't tested any other charge. The valence-band top is the perfect cell's highest level, moved by r²SCAN's step from its k-point to the true top, and the gap of 7.1 eV is DD-RSH-CAM's by our DFT code. DD-RSH-CAM's share of exact exchange falls from 100% at short range to 37% at long range, which is the inverse of the crystal's electronic permittivity, and is half way between at 0.3 Å.", "Its levels in DD-RSH-CAM aren't settled, since at a charge of −1 and −2 a carrier has a wide orbital, which in so small a cell gains up to 0.7 eV too much by exchange with itself.", "Counting from the valence-band top, the study from r²SCAN's energies, in HSE06's gap of 5.0 eV, has (+1/0) at 0.98 eV. That puts (+1/0) 4.04 eV below HSE06's conduction-band bottom. That study's energy at a charge of +1 isn't plain r²SCAN's, whose self-interaction tends to spread a carrier. The trapped hole's energy is taken from its orbital, as calculated in the same structure without that carrier. Not all of that study's levels are settled.", "These further numbers aren't settled. By DD-RSH-CAM's own states, at +1, 0, −1 and −2, (+1/0) lies 1.31 eV above the valence-band top, (0/−1) lies 0.45 eV below the conduction-band bottom and (−1/−2) lies 0.17 eV below the conduction-band bottom. The energy of so spread an electron depends on the cell. At its one k-point, the perfect crystal's lowest empty level lies 0.22 eV above the conduction-band bottom, and the electron gains up to 0.69 eV by exchange with itself."], "on_the_method": {"known_error": "This sort of defect wasn't checked systematically, but donors' levels deeper than 0.1 eV were 0.4 eV from measured ones on average, and anion vacancies' 0.2 eV."}}, "run_times": {"this_property": ["Our DFT code, r²SCAN DFPT permittivity and Born charges with their ground state (6 atoms, 96 k-points, further k-points of its own for the field's response): 9 s on 16 vCPUs (AMD EPYC).", "Our DFT code, RPA@r²SCAN dielectric matrix at one q-point with its ground state (6 atoms, 4 k-points, 953 empty bands, 150 eV screening cutoff): 15 s on 16 vCPUs (Intel Xeon).", "Our DFT code, DD-RSH-CAM single point (6 atoms, 50 k-points): 23 s on 16 vCPUs (Intel Xeon).", "Our DFT code, DD-RSH-CAM's screened stand-in single point with band energies (6 atoms, 50 k-points, bands at 2 k-points): 29 s on 16 vCPUs (Intel Xeon).", "Our DFT code, r²SCAN single point (6 atoms, 96 k-points): 5 s on 4 vCPUs (AMD EPYC).", "Our DFT code, HSE06 single point with band energies (6 atoms, 50 k-points, bands at 2 k-points): 14 s on 16 vCPUs (AMD EPYC).", "Our DFT code, r²SCAN single point with band energies (6 atoms, 192 k-points, bands at 4 k-points): 7 s on 4 vCPUs (AMD EPYC).", "Our DFT code, r²SCAN DFPT Γ-point phonons, permittivity and Born charges with their ground state (6 atoms, 96 k-points, further k-points of its own for the field's response): 11 s on 16 vCPUs (AMD EPYC).", "pydefect, finite-size charge corrections, 32 runs: 2 to 3 s each on 4 vCPUs, summing to 73 s.", "Its runs, timed or not, include those on the perfect crystal, and the semilocal search for the defect's structures."]}}